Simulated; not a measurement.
{"formula": "Ti3SnO8", "space_group": "Immm", "property": "core-level binding energy in X-ray photoemission", "of": {"line": "Sn 3d5/2"}, "method": {"name": "HSE06 without the valence electrons' spin–orbit coupling, with a core electron taken out of one atom in a supercell of 48 atoms, and the valence electrons relaxed (ΔSCF)", "program": "dft", "known_error": "In our tests without moments, this calculation in HSE06 put 15 measured lines of elements past Ti too low by 0.4 to 2.8 eV, so only differences between one element's crystals should be set against measurements."}, "notes": ["The hole leaves the supercell charged. The DFT code adds 0.43 eV for its periodic images, with the electrons' permittivity of 5.5 to 6.7 that it gives in r²SCAN.", "Counted from the valence band's top, an energy tells as much of that top as of the atom's charge, and a spectrum that is counted from the Fermi level would lie higher.", "The energies are the calculation's own, with no measured line to set their scale. In the supercell, the DFT code's search for a lower state of the electrons was off. Satellites, vibrations and surfaces are left out.", "The remaining notes are on the crystal's structure and ground state.", "Another structure of this formula, one from Alexandria in space group P2, lies 14 meV per atom below the crystal.", "The gap in r²SCAN is typically 20 to 30% too narrow, by our tests."], "values": {"binding_energy_from_the_valence_band_top_eV": 481.11, "counted_from": "the valence band's top"}, "structure": {"cell": {"a": 6.032, "b": 6.565, "c": 6.568}, "sites": [["Ti", "2a", 0, 0, 0], ["Ti", "4f", 0.2513, 0.5, 0], ["Sn", "2b", 0, 0.5, 0.5], ["O", "4i", 0, 0, 0.3072], ["O", "4j", 0.5, 0, 0.3105], ["O", "8n", 0.2384, 0.1997, 0]], "relaxed_in": "r²SCAN", "starting_structure": "an ordered model of a disordered alloy, made by putting other elements into a structure from the Materials Project or the Crystallography Open Database and relaxing it with the learned potential PET-OMat"}, "ground_state": {"method": "r²SCAN", "program": "dft", "energy_above_hull_meV_per_atom": 37, "magnetic_order": "none"}, "notes_on_the_results": {"notes": ["The same calculation in plain r²SCAN gives 484.29 eV. Part of that difference is the core's own, and alike in all of the element's crystals."]}, "run_times": {"this_property": ["HSE06 single point (12 atoms, 32 k-points): 8 s on 16 vCPUs (AMD EPYC).", "r²SCAN DFPT permittivity and Born charges with their ground state (12 atoms, 192 k-points, further k-points of its own for the field's response): 11 s on 16 vCPUs (AMD EPYC).", "pydefect, image-charge correction: 2 s on 4 vCPUs (AMD EPYC).", "HSE06 ΔSCF core-level binding energy from a ground state and a spin-polarised core-hole run (48 atoms, 2×2×2 k-mesh): 5.0 min on 16 vCPUs (AMD EPYC).", "r²SCAN single point (12 atoms, 32 k-points): 6 s on 4 vCPUs (AMD EPYC).", "r²SCAN ΔSCF core-level binding energy from a ground state and a spin-polarised core-hole run (48 atoms, 2×2×2 k-mesh): 28 s on 16 vCPUs (AMD EPYC).", "Together these used 94 vCPU-minutes."]}}